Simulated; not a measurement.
{"formula": "La2CuZn7", "space_group": "P-4m2", "property": "plasma frequency and Fermi velocity", "method": {"name": "r²SCAN", "program": "The DFT code and BoltzTraP2 26.3.1", "known_error": "In our tests on 28 metals, its plasma frequencies missed the measured ones by 13% in the median and were mostly too high, most of all in the magnets Fe and FeSn, at 1.7 and 2.6 times the measured."}, "notes": ["BoltzTraP2 interpolated the bands from 680 irreducible k-points. The sums over the Fermi surface are at 300 K, without spin–orbit coupling. The plasma frequency is Drude's, unscreened. All electrons are taken to have one mean free path λ, which isn't calculated. Correlations that make electrons heavier are left out."], "structure": {"cell": {"a": 4.419, "c": 9.748}, "sites": [["La", "2g", 0, 0.5, 0.2456], ["Cu", "1a", 0, 0, 0], ["Zn", "1b", 0.5, 0.5, 0], ["Zn", "1c", 0.5, 0.5, 0.5], ["Zn", "1d", 0, 0, 0.5], ["Zn", "2g", 0, 0.5, 0.6301], ["Zn", "2g", 0, 0.5, 0.8813]], "relaxed_in": "r²SCAN", "starting_structure": "a calculated one from the Alexandria database"}, "values": {"plasma_frequency_eV": 4.43, "rms_fermi_velocity_1e5_m_per_s": 5.07, "resistivity_times_mean_free_path_1e-16_ohm_m2": 13.8, "lowest_plasma_frequency_eV": 3.77, "highest_plasma_frequency_eV": 4.73, "resistivity_times_mean_free_path_along_best_axis_1e-16_ohm_m2": 11.8, "resistivity_times_mean_free_path_along_worst_axis_1e-16_ohm_m2": 20.9}, "ground_state": {"method": "r²SCAN", "program": "dft", "energy_above_hull_meV_per_atom": 30, "magnetic_order": "none"}, "notes_on_the_results": {"notes": ["The plasma frequency is 4.73 eV in the ab plane and 3.77 along c, with a root mean square of 4.43. On their own k-mesh, these sums have 0.56 states per eV and atom at the Fermi level.", "The resistivity times λ is 11.8 × 10⁻¹⁶ Ω m² in the ab plane and 20.9 along c, with a harmonic mean of 13.8."]}, "run_times": {"this_property": ["r²SCAN single point with band energies (10 atoms, 256 k-points, bands at 50 k-points): 29 s on 4 vCPUs (AMD EPYC).", "r²SCAN single point with band energies, 6 runs (10 atoms, 256 k-points): from 13 s (bands at 126 k-points) to 34 s (bands at 680 k-points) on 16 vCPUs (AMD EPYC), summing to 2.4 min.", "BoltzTraP2, band interpolation and Boltzmann transport, 4 runs (10 atoms, 8 bands): from 5 s (50 irreducible k-points) to 7 s (680 irreducible k-points) on 4 vCPUs (AMD EPYC), summing to 24 s.", "Together these used 42 vCPU-minutes."]}}